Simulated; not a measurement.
{"property": "core-level binding energies and their shifts (XPS)", "surface": "bare TiN(100)", "species": "Cl (chlorine atom), adsorbed whole. It is bonded to 1 Ti of the surface.", "structure_from": "r²SCAN+rVV10 in our DFT code relaxed it, after a search with a learned potential. It's the lowest structure found in which the adsorbate stays whole, and its reactions, which may lead lower, weren't searched for. In that functional it lies at -4.22 eV from the clean slab and the free adsorbate.", "series": ["Core levels after adsorption of single atoms on bare TiN(100), changing the element", "Core levels after adsorption of Cl on the bare (100) faces of cubic nitrides and carbides, changing the compound", "Core levels after adsorption of Cl on the metals, nitrides and oxides that meet in selective deposition, changing the surface"], "slab": "The slab was cut from the bulk crystal, with 4 atomic layers. The lowest 2 are held at the bulk's places. Here its cell has 52 Ti, 52 N and Cl in all, on 1.16 nm², which makes 0.86 of the added species per nm².", "definition": "A binding energy is the energy that takes one electron out of that atom's core shell, with the other electrons relaxed and the nuclei held, as in the main line of an X-ray photoelectron spectrum (XPS). It counts from the Fermi level. For a shift from a gas, the clean face's work function is added. A shift is this line less the other, so that a positive one is a higher binding energy. Its initial-state part is the change in the depth of the shell's Kohn–Sham level without a hole, and its final-state part is the rest, which is negative where the hole is better screened. Satellites, multiplets and vibrations are left out.", "method": "Plane-wave PAW DFT in VASP 6.6.1, in r²SCAN, RPBE and PBEsol, all on that one structure, with a cutoff of 450 eV, real-space projectors, Gaussian smearing of 0.15 eV, a Γ-centred 3×3 mesh, and the Coulomb kernel cut off across the vacuum. The PAW files are Ti_sv, N_GW and Cl_GW. Each energy is the difference of two self-consistent total energies, with and without the hole (ΔSCF). The hole is spherical and has no spin, and the rest of the core is frozen. The runs have no spin. The electron goes to the Fermi level. Our own classical correction, for a charge and its mirror image with the calculated dipole, takes out the repulsion of the hole's periodic images. Charges are Bader's, from critic2, and count the hole's own. They're only a rough guide to a shift, since a hole makes its atom's basin swell, and the border between two atoms of one element moves easily. So a species' gain of Bader electrons overstates what the hole draws from the slab, most of all where its atom is bonded to the surface. A bond here is a distance within about 0.4 Å of the sum of two covalent radii.", "scale": "The calculation gives only differences, so each functional is made to match one measured line of each element, which no shift depends on: Cl 2p3/2 at 207.39 eV in HCl gas (as given by Beach, 1985); Ti 2p3/2 at 453.8 eV from the Fermi level in titanium (as given by the X-Ray Data Booklet); N 1s at 405.52 eV in NH3 gas (as given by Jana and Herbert, 2023).", "known_errors": "Our lab check was on faces of metals, clean and with atoms or small molecules. r²SCAN missed 19 measured shifts of the substrate's own top atoms by 0.07 eV on average, or 20% of their mean size (RPBE by 0.06 eV and PBEsol by 0.06 eV), and by 0.1 at most, and had the right sign in 15 of the 15 of 0.2 eV or more. It missed 34 binding energies by 0.20 eV on average, or 0.05% (RPBE by 0.26 eV and PBEsol by 0.27 eV), and by 0.7 at most. In a change of those from one species or surface to another it missed by 0.29 eV, or 23% of the changes' mean size. That met our own marks. It had no case like this one, with such a species on this sort of substrate, so these values' errors may be larger. The scale of Ti is set in a metallic crystal, and carries over to other materials less well. On such scales r²SCAN's binding energies of gases were off from measurements by -0.1 to +0.1 eV for Sn, -1.2 to -0.3 eV for Ti, -1.1 to -0.3 eV for Cr, +0.3 to +0.4 eV for Fe and +0.2 to +0.9 eV for Co (at most 0.3%), and no other element was tested. A distance between such a line and another element's has that error too, and shifts between like compounds should be surer. On the molecules by which we chose the PAW files, r²SCAN's shifts differed on average from those of all-electron PySCF, whose whole core relaxes, by 0.09 eV for Cl (3%; 7 molecules; 0.03 eV in the final-state part alone), 0.09 eV for Ti (3%; 3 molecules; 0.10 eV in the final-state part alone) and 0.04 eV for N (1%; 8 molecules; 0.02 eV in the final-state part alone). In tests on Al, Cu or Ru, a line moved by 0.02 eV on average and 0.07 at most with the holes twice as far apart, at the same coverage (6 holes, in PBEsol); by 0.01 eV on average and 0.02 at most with a finer k-mesh (6 holes, in PBEsol); by 0.04 eV on average and 0.14 at most with a cutoff of 600 eV and exact projectors (6 holes, in r²SCAN). At the top of a tall species the holes' distance moved one by 0.11 eV. No thicker slab of a metal was tested. No shift of a surface species from a free molecule was checked against measurements, and such a one also has the error of the face's vacuum level. The lines are for this coverage, and include the field of the species in the other cells. In three PBEsol tests outside metals, a quarter of the coverage moved a line by 0.14 to 0.37 eV, or 14 to 27% of the species' change to the vacuum level. A line also depends on its structure: bonds 0.02 Å shorter moved one molecule's Hf 4f by 0.22 eV.", "substrate": {"about": "Its own lines are of a hole in a supercell of 128 atoms of the bulk crystal, at the slab's calculated lattice. The scales' crystals have lattices of their own, so even a pure metal's line can differ a little from the one that sets its scale.", "binding_energy_eV": {"Ti 2p3/2": {"r²SCAN": 454.73, "RPBE": 454.75, "PBEsol": 454.76}, "N 1s": {"r²SCAN": 397.22, "RPBE": 397.22, "PBEsol": 397.43}}, "clean_face's_work_function_eV": {"r²SCAN": 2.71, "RPBE": 2.63, "PBEsol": 2.91}, "work_function_with_the_species_in_r²SCAN_eV": 3.64}, "lines": [{"line": "Cl 2p3/2", "atom": "Cl1", "which_is": "Cl, bonded to Ti of the surface", "atoms_like_it_with_itself": 1, "bond_lengths_ang": {"surface Ti": [2.35]}, "height_over_the_clean_face's_outermost_heavy_atom_ang": 2.4, "binding_energy_eV": {"r²SCAN": 198.13, "RPBE": 198.12, "PBEsol": 198.07}, "shifts": [{"from": "free HCl's Cl bonded to H", "eV": {"r²SCAN": -6.55, "RPBE": -6.65, "PBEsol": -6.42}, "initial-state_part_in_r²SCAN_eV": -2.98, "final-state_part_in_r²SCAN_eV": -3.57}], "in_r²SCAN": {"bader_charge_without_and_with_the_hole_e": [-0.71, -0.02], "species'_gain_of_bader_electrons_with_the_hole": 0.31, "correction_for_the_hole's_images_already_included_eV": -0.08}}, {"line": "Ti 2p3/2", "atom": "Ti2", "which_is": "surface Ti bonded to 5 N, and to Cl of the species", "atoms_like_it_with_itself": 1, "bond_lengths_ang": {"N": [2.13, 2.13, 2.13, 2.13, 2.19], "species Cl": [2.35]}, "height_over_the_clean_face's_outermost_heavy_atom_ang": 0.1, "binding_energy_eV": {"r²SCAN": 455.25, "RPBE": 455.2, "PBEsol": 455.19}, "shifts": [{"from": "the substrate's own line", "eV": {"r²SCAN": 0.53, "RPBE": 0.44, "PBEsol": 0.43}, "initial-state_part_in_r²SCAN_eV": 0.63, "final-state_part_in_r²SCAN_eV": -0.1}], "in_r²SCAN": {"bader_charge_without_and_with_the_hole_e": [1.93, 1.56], "correction_for_the_hole's_images_already_included_eV": 0.0}}], "agreement_of_the_functionals": {"shifts_whose_sign_they_agree_on": 2, "shifts_whose_sign_they_disagree_on": 0, "their_mean_span": "0.16 eV, or 5% of the shifts' mean size"}, "clean_face's_top_atoms'_binding_energies_in_r²SCAN_eV": ["Ti bonded to 5 N, 0.2 Å deep: 454.80", "Ti bonded to 6 N, 2.2 Å deep: 454.55"], "structure": {"about": "In Å, with z along the outward normal. The atoms with lines are numbered, and the rest of the species and the slab's nearest atoms follow.", "cell_ang": [[10.77, 0.0, 0.0], [0.0, 10.77, 0.0], [0.0, 0.0, 19.0]], "atoms": ["Cl1 0.00 0.00 0.00", "Ti2 0.00 0.00 -2.35", "N -2.09 -0.42 -2.47", "N -0.42 2.09 -2.47", "N 0.42 -2.08 -2.47", "N 2.08 0.42 -2.47", "N 0.00 0.00 -4.54", "Ti -2.48 1.65 -2.57", "Ti -1.66 -2.48 -2.57", "Ti 1.65 2.48 -2.57", "Ti 2.48 -1.65 -2.57", "Ti -2.05 -0.41 -4.59", "Ti -0.41 2.05 -4.59", "Ti 0.41 -2.05 -4.59", "Ti 2.05 0.41 -4.59"]}, "run_times": ["the ground state of a slab in VASP, in PBEsol and then RPBE and then r²SCAN (105 atoms): 2,213 s on 16 vCPUs (AMD EPYC).", "a core hole of a slab in VASP, in PBEsol and then RPBE and then r²SCAN, 2 runs (105 atoms): 1,635 to 3,119 s each on 16 vCPUs (AMD EPYC, Intel Xeon)."]}